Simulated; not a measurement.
{"formula": "NiPdS2", "space_group": "P-4m2", "property": "Bader charges", "method": {"name": "r²SCAN, with Bader's analysis of the density", "program": "our DFT code", "known_error": "In our tests on over 100 crystals, our DFT code's and VASP's mean charges of an element differed by 0.01 e in the median, and by about 0.3 e at most, in perchlorates, where our DFT code's match a calculation with all the electrons."}, "notes": ["Sites are numbered by element in the order of the structure's list, and are given only where an element's atoms differ by 0.05 e or more.", "A Bader charge is not an oxidation state: in a salt it's usually smaller, and in an alloy it also counts how the atoms share the space.", "Our own script averages the atoms' charges, and gives any maximum of the density on a bond between two like atoms of a non-metal or metalloid to those atoms.", "Electrons between the atoms, as in an electride, count as an atom's unless the density has a maximum there."], "caution": "The crystal's structure or ground state is in some doubt; see the notes after the results.", "values": {"mean_charges_e": {"Ni": 0.58, "Pd": 0.4, "S": -0.49}, "charges_of_unlike_sites_e": {"S1": -0.57, "S2": -0.4, "S3": -0.49}, "mean_basin_volumes_Å3": {"Ni": 13.2, "Pd": 17.9, "S": 18.7}}, "structure": {"cell": {"a": 3.379, "c": 12.022}, "sites": [["Ni", "2g", 0, 0.5, 0.118], ["Pd", "2g", 0, 0.5, 0.6319], ["S", "1a", 0, 0, 0], ["S", "1d", 0, 0, 0.5], ["S", "2e", 0, 0, 0.2349]], "relaxed_in": "r²SCAN", "starting_structure": "a calculated one, made by putting other elements into a structure from the Materials Project or the Crystallography Open Database and relaxing it with the learned potential PET-OMat"}, "ground_state": {"method": "r²SCAN", "program": "our DFT code", "energy_above_hull_meV_per_atom": 42, "magnetic_order": "none"}, "notes_on_the_results": {"notes": ["The remaining notes are on the crystal's structure and ground state.", "The ground state's bands, in r²SCAN, touch or overlap only slightly, and that functional can close a real gap."]}, "run_times": {"this_property": ["Our DFT code, r²SCAN single point with Bader charges (8 atoms, 676 k-points): 34 s on 4 vCPUs (AMD EPYC)."]}}